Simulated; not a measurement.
{"formula": "Zr5IrCu4", "space_group": "P4/mmm", "property": "Bader charges", "method": {"name": "r²SCAN, with Bader's analysis of the density", "program": "our DFT code", "known_error": "In our tests on over 100 crystals, our DFT code's and VASP's mean charges of an element differed by 0.01 e in the median, and by about 0.3 e at most, in perchlorates, where our DFT code's match a calculation with all the electrons."}, "notes": ["Sites are numbered by element in the order of the structure's list, and are given only where an element's atoms differ by 0.05 e or more.", "A Bader charge is not an oxidation state: in a salt it's usually smaller, and in an alloy it also counts how the atoms share the space.", "Our own script averages the atoms' charges, and gives any maximum of the density on a bond between two like atoms of a non-metal or metalloid to those atoms.", "Electrons between the atoms, as in an electride, count as an atom's unless the density has a maximum there.", "The values leave out spin–orbit coupling.", "The remaining notes are on the crystal's structure and ground state.", "r²SCAN can give a metal moments that are too large, or that the real one lacks, and can choose the wrong order."], "caution": "The crystal's structure or ground state is in some doubt; see the notes after the results.", "values": {"mean_charges_e": {"Zr": 1.37, "Ir": -1.88, "Cu": -1.24}, "charges_of_unlike_sites_e": {"Zr1": 1.26, "Zr2": 1.27, "Zr3": 1.52}, "mean_basin_volumes_Å3": {"Zr": 15.1, "Ir": 23.7, "Cu": 18.8}}, "structure": {"cell": {"a": 3.293, "c": 16.089}, "sites": [["Zr", "1a", 0, 0, 0], ["Zr", "2g", 0, 0, 0.2004], ["Zr", "2g", 0, 0, 0.3996], ["Ir", "1d", 0.5, 0.5, 0.5], ["Cu", "2h", 0.5, 0.5, 0.0993], ["Cu", "2h", 0.5, 0.5, 0.3002]], "relaxed_in": "r²SCAN", "starting_structure": "a calculated one from the Alexandria database"}, "ground_state": {"method": "r²SCAN", "program": "our DFT code", "energy_above_hull_meV_per_atom": 80, "magnetic_order": "antiferromagnetic", "kind_of_order_is_decided_in_this_method": false}, "notes_on_the_results": {"notes": ["The remaining notes are on the crystal's structure and ground state.", "The magnetic order is undecided, since the lowest states are too close to rank with confidence."]}, "run_times": {"this_property": ["Our DFT code, r²SCAN single point with Bader charges (20 atoms, 242 k-points, spin-polarised): 43 s on 16 vCPUs (AMD EPYC)."]}}